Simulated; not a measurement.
{"formula": "CsCdRhF6", "space_group": "Imma", "property": "relaxed structure and formation energy", "method": {"name": "r²SCAN", "program": "dft", "known_error": "On oxides and halides in our tests, it missed measured formation enthalpies by 0.07 eV per atom and volumes by 1% on average. Its competing phases and elements may have used any of our builds. Put on one zero, their energies agreed within 0.13 meV per atom in nine of ten, but about one magnetic run in fifty ended in another state."}, "notes": ["A learned potential took the relaxation's first steps, and DFT finished it. No distortion of lower symmetry was looked for, except any that an order of spins or orbitals brings, so the crystal may be unstable against one.", "The hull is built from a list of measured and predicted phases of these elements, in the same method. Most of those were relaxed by a learned potential and then loosely by DFT, which in a few left the potential's cell as it was.", "In our tests the cohesive energies of 22 transition metals missed by 0.4 eV per atom on average, and a compound carries its elements' errors in proportion.", "A label such as F1 counts that element's sites, in the structure's order.", "The formation energy is relative to bcc Cs, hcp Cd, fcc Rh and F₂ molecules.", "Our list of phases has no other structure of this formula, so none was compared.", "In our tests on compounds of Rh, Ir, Pd, Pt or Au with oxygen or a halogen, the gap in r²SCAN was typically 30 to 50% narrower than HSE06's, which may itself be too wide."], "structure": {"cell": {"a": 7.562, "b": 7.743, "c": 10.823}, "sites": [["Cs", "4e", 0, 0.25, 0.6179], ["Cd", "4a", 0, 0, 0], ["Rh", "4c", 0.25, 0.25, 0.25], ["F", "4e", 0, 0.25, 0.3066], ["F", "4e", 0, 0.25, 0.9075], ["F", "16j", 0.2248, 0.0664, 0.1248]], "relaxed_in": "r²SCAN", "before_relaxation": {"source": "a calculated one from the Alexandria database", "space_group": "Imma", "cell": {"a": 7.665, "b": 7.867, "c": 11.064}, "sites": [["Cs", "4e", 0, 0.25, 0.6215], ["Cd", "4a", 0, 0, 0], ["Rh", "4c", 0.25, 0.25, 0.25], ["F", "4e", 0, 0.25, 0.3073], ["F", "4e", 0, 0.25, 0.9082], ["F", "16j", 0.2246, 0.0653, 0.1259]]}}, "values": {"formation_energy_eV_per_atom": -2.348, "energy_above_hull_meV_per_atom": 1, "cohesive_energy_eV_per_atom": 3.73, "band_gap_eV": 1.54, "gap_is_direct": true, "least_direct_gap_eV": 1.54, "density_g_per_cm3": 4.84, "volume_Å3_per_atom": 17.6, "magnetic_order": "none", "dimensions_of_bonding": 3, "is_polar": false, "nearest_neighbours_Å": {"Rh–F": 1.97, "Cd–F": 2.18, "Cs–F": 3.13}, "neighbours": {"Cs": "10 F at 3.13 to 3.64 Å [2 more F at 3.79 Å]", "Cd": "6 F (2 at 2.18 and 4 at 2.23 Å) [CdF₆ octahedron, angles 81 to 99°]", "Rh": "6 F (4 at 1.97 and 2 at 1.99 Å) [RhF₆ octahedron, angles 83 to 97°]", "F1": "2 Rh at 1.99 Å (144° apart) and 1 Cs at 3.37 Å", "F2": "2 Cd at 2.18 Å (125° apart) and 1 Cs at 3.13 Å", "F3": "1 Rh at 1.97 Å, 1 Cd at 2.23 Å (Rh–F–Cd 131°) and 2 Cs at 3.22 and 3.64 Å"}, "shortest_distances_of_other_pairs_Å": {"Rh–Rh": 3.78, "Cd–Rh": 3.83, "Cd–Cd": 3.87}, "lowest_mixture_of_other_formulas": [{"formula": "Cs2RhF5", "space_group": "Pnma", "share_of_atoms": 0.444, "formation_energy_eV_per_atom": -2.508, "structure_is_by_analogy": true}, {"formula": "CdF2", "space_group": "Fm-3m", "share_of_atoms": 0.333, "formation_energy_eV_per_atom": -2.495, "structure_is_from": "the Materials Project"}, {"formula": "RhF3", "space_group": "R-3c", "share_of_atoms": 0.222, "formation_energy_eV_per_atom": -1.811, "structure_is_from": "the Materials Project"}], "energy_above_that_mixture_meV_per_atom": 1}, "notes_on_the_results": {"notes": ["Through its 6 F, Cd shares corners with 2 Cd (Cd–F–Cd 125°) and 4 Rh. Through its 6 F, Rh shares corners with 4 Cd and 2 Rh (Rh–F–Rh 144°). That count leaves out Cs.", "No moments survive from a start with parallel spins.", "The band gap is direct, at Γ."]}, "run_times": {"relaxation_and_ground_state": ["The learned potential PET-MAD, first guess at the structure, which DFT may not use (18 atoms): 14 s on 4 vCPUs (AMD EPYC).", "r²SCAN single point, 2 runs (18 atoms): 21 s (3×3×3 k-mesh, spin-polarised) and 25 s (5×5×5 k-mesh) on 4 vCPUs (Intel Xeon).", "r²SCAN relaxation (18 atoms, 3×3×3 k-mesh, 5 steps): 20 s on 4 vCPUs (Intel Xeon).", "r²SCAN single point with band energies (18 atoms, 3×3×3 k-mesh, bands at 54 k-points): 12 s on 16 vCPUs (Intel Xeon).", "r²SCAN single point with band energies (18 atoms, 3×3×3 k-mesh, bands at 4 k-points): 10 s on 4 vCPUs (Intel Xeon).", "Together these used 9.2 vCPU-minutes."]}}